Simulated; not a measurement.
{"formula": "Y3Mg3PtSi2", "space_group": "P-62m", "property": "relaxed structure and formation energy", "method": {"name": "r²SCAN", "program": "dft", "known_error": "On alloys and other crystals with few anions or none in our tests, it missed measured formation enthalpies by 0.05 eV per atom and volumes by 1.5% on average. Its competing phases and elements may have used one too. Put on one zero, their energies agreed within 0.13 meV per atom in nine of ten, but about one magnetic run in fifty ended in another state."}, "notes": ["A learned potential took the relaxation's first steps, and DFT finished it. No distortion of lower symmetry was looked for, except any that an order of spins or orbitals brings, so the crystal may be unstable against one.", "The values with spin–orbit coupling rest on a further run, with no atom moved. All the others leave it out.", "The hull is built from a list of measured and predicted phases of these elements, in the same method. Most of those were relaxed by a learned potential and then loosely by DFT, which in a few left the potential's cell as it was.", "In our tests the cohesive energies of 22 transition metals missed by 0.4 eV per atom on average, and a compound carries its elements' errors in proportion.", "The states at the Fermi level are averaged over about 0.1 eV.", "The formation energy is relative to hcp Y (ferromagnetic in r²SCAN, unlike the real metal; the moments lower that metal by about 40 meV per Y atom), hcp Mg, fcc Pt and diamond Si.", "Our list of phases has no other structure of this formula, so none was compared."], "structure": {"cell": {"a": 7.231, "c": 4.249}, "sites": [["Y", "3f", 0.4148, 0, 0], ["Mg", "3g", 0.7597, 0, 0.5], ["Pt", "1a", 0, 0, 0], ["Si", "2d", "1/3", "2/3", 0.5]], "relaxed_in": "r²SCAN", "before_relaxation": {"source": "a guess, made by putting other elements into another crystal's structure, and relaxing or resizing it with learned potentials", "space_group": "P-62m", "cell": {"a": 7.207, "c": 4.265}, "sites": [["Y", "3f", 0.4136, 0, 0], ["Mg", "3g", 0.7611, 0, 0.5], ["Pt", "1a", 0, 0, 0], ["Si", "2d", "1/3", "2/3", 0.5]]}}, "values": {"formation_energy_eV_per_atom": -0.834, "energy_above_hull_meV_per_atom": 0, "cohesive_energy_eV_per_atom": 4.45, "band_gap_eV": 0.0, "states_at_fermi_level_per_eV_per_atom": 0.32, "unenhanced_sommerfeld_coefficient_mJ_per_K2_per_mol_of_atoms": 0.75, "density_g_per_cm3": 5.1, "volume_Å3_per_atom": 21.38, "magnetic_order": "none", "formation_energy_with_spin_orbit_eV_per_atom": -0.83, "band_gap_with_spin_orbit_eV": 0.0, "states_at_fermi_level_with_spin_orbit_per_eV_per_atom": 0.31, "dimensions_of_bonding": 3, "is_polar": false, "nearest_neighbours_Å": {"Mg–Pt": 2.74, "Mg–Si": 2.81, "Y–Pt": 3.0}, "neighbours": {"Y": "1 Pt at 3.00 Å, 4 Si at 3.04 Å and 6 Mg (2 at 3.28 and 4 at 3.36 Å)", "Mg": "2 Pt at 2.74 Å, 2 Si at 2.81 Å, 2 Mg at 3.01 Å and 6 Y (2 at 3.28 and 4 at 3.36 Å)", "Pt": "6 Mg at 2.74 Å and 3 Y at 3.00 Å", "Si": "3 Mg at 2.81 Å and 6 Y at 3.04 Å"}, "shortest_distances_of_other_pairs_Å": {"Y–Y": 3.77}, "lowest_mixture_of_other_formulas": [{"formula": "Y2MgSi2", "space_group": "P4/mbm", "share_of_atoms": 0.556, "formation_energy_eV_per_atom": -0.786, "structure_is_from": "the Materials Project"}, {"formula": "Y5Mg16Pt5", "space_group": "Cmcm", "share_of_atoms": 0.263, "formation_energy_eV_per_atom": -0.591, "structure_is_by_analogy": true}, {"formula": "YMgPt", "space_group": "Pnma", "share_of_atoms": 0.182, "formation_energy_eV_per_atom": -1.016, "structure_is_from": "our own calculations"}], "energy_above_that_mixture_meV_per_atom": -57}, "notes_on_the_results": {"notes": ["The relaxed crystal is itself among the listed phases, one built by analogy with a form of Y₃PtAl₃Si₂.", "No lower state came from starting with parallel spins."]}, "run_times": {"relaxation_and_ground_state": ["The learned potential PET-MAD, first guess at the structure, which DFT may not use (9 atoms): 10 s on 4 vCPUs (AMD EPYC).", "r²SCAN single point, 5 runs (9 atoms): from 9 s (225 k-points, light settings) to 23 s (225 k-points, spin-polarised, light settings) on 4 vCPUs (AMD EPYC), summing to 83 s.", "r²SCAN relaxation (9 atoms, 225 k-points, 4 steps): 20 s on 4 vCPUs (AMD EPYC).", "r²SCAN single point with band energies (9 atoms, 324 k-points, bands at 120 k-points): 15 s on 16 vCPUs (AMD EPYC).", "r²SCAN single point with density of states (9 atoms, 112 k-points, 896-point k-mesh for the density of states): 19 s on 4 vCPUs (AMD EPYC).", "r²SCAN+SOC single point with density of states (9 atoms, 112 k-points, 896-point k-mesh for the density of states): 18 s on 16 vCPUs (AMD EPYC).", "Together these used 18 vCPU-minutes."]}}